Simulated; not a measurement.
{"formula": "KAuThSe3", "space_group": "Cmcm", "property": "spin–orbit splittings at the band edges", "method": {"name": "r²SCAN with spin–orbit coupling", "program": "dft", "known_error": "In our tests on 11 semiconductors with no atom heavier than tellurium, r²SCAN's split-off energies were typically 5% under the measured ones (in Carrier and Wei, arXiv:cond-mat/0403409), while its gaps are usually too narrow, and its spin splittings have had only one test against measurement (Sakano et al., arXiv:1205.3005)."}, "notes": ["The bands, and so the gap, were made self-consistent with spin–orbit coupling, with no atom moved.", "The crystal has an inversion, which with time reversal keeps every level twofold, so no band's spins are split.", "The remaining notes are on the crystal's structure and ground state.", "The gap in r²SCAN+rVV10 is typically 20 to 30% too narrow, by our tests."], "structure": {"cell": {"a": 4.243, "b": 14.418, "c": 10.884}, "sites": [["K", "4c", 0, 0.2488, 0.25], ["Au", "4c", 0, 0.5382, 0.25], ["Th", "4a", 0, 0, 0], ["Se", "4c", 0, 0.9236, 0.25], ["Se", "8f", 0, 0.3643, 0.5506]], "relaxed_in": "r²SCAN+rVV10", "starting_structure": "a calculated one from the Open Quantum Materials Database"}, "values": {"r²SCAN_gap_without_the_coupling_eV": 1.96, "r²SCAN_gap_with_the_coupling_eV": 1.9, "valence_top_at": "Γ", "conduction_bottom_at": "Γ", "valence_spin_splitting_meV": 0, "valence_spin_splitting_coefficient_α_eV_Å": 0, "conduction_spin_splitting_meV": 0, "conduction_spin_splitting_coefficient_α_eV_Å": 0}, "ground_state": {"method": "r²SCAN+rVV10", "program": "dft", "energy_above_hull_meV_per_atom": 7, "magnetic_order": "none"}, "notes_on_the_results": {"notes": ["Without the coupling, neither edge is a threefold level that lies clear of the other bands, so no split-off energy is given."]}, "run_times": {"this_property": ["r²SCAN single point, 2 runs (12 atoms): 16 s (48 k-points) and 24 s (108 k-points) on 4 vCPUs (Intel Xeon).", "r²SCAN single point with band energies (12 atoms, 48 k-points, bands at 52 k-points): 13 s on 16 vCPUs (Intel Xeon).", "r²SCAN single point with band energies (12 atoms, 48 k-points, bands at 9 k-points): 15 s on 4 vCPUs (Intel Xeon).", "r²SCAN+SOC single point with band energies (12 atoms, 48 k-points, with a search for the band edges over many further k-points): 21 s on 16 vCPUs (Intel Xeon).", "Together these used 13 vCPU-minutes."]}}